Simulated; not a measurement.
{"formula": "Cr3MnAl2", "space_group": "P4mm", "property": "magnetic ground state among collinear orders", "method": {"name": "r²SCAN", "program": "dft", "known_error": "On metals of V to Ni other than oxides and halides in our tests, it told rightly whether a magnet has a net moment or is an antiferromagnet in 82 of 96, made strong magnets' net moments 14% too large on average, and gave moments to 13 of 22 that have no magnetic order. Its competing phases and elements may have used any of our builds. Put on one zero, their energies agreed within 0.13 meV per atom in nine of ten, but about one magnetic run in fifty ended in another state."}, "notes": ["The moments are spins alone, and a site's is that within a sphere whose radius is about 0.4 of its atom's shortest bond.", "A label such as Cr1 counts that element's sites, in the structure's order.", "The polarisation is averaged over about 0.1 eV.", "Moments that are too large can reverse the polarisation's sign, as they do in iron.", "r²SCAN puts the magnetic metals Cr, Fe and Co too low in energy beside many of their compounds, so one that has been made can seem unstable, most of all where that element is among its competing phases.", "In our tests r²SCAN made most magnetic metals' net moments too large, a few by over half. A weak moment can be several times too large, and even a large one may not be real.", "r²SCAN's large moments on Cr made several metals' volumes over 5% too large in our tests."], "caution": "Some of these results are doubtful; see the notes after them.", "structure": {"cell": {"a": 3.049, "c": 8.81}, "sites": [["Cr", "1a", 0, 0, 0], ["Cr", "1a", 0, 0, 0.348], ["Cr", "1b", 0.5, 0.5, 0.4979], ["Mn", "1b", 0.5, 0.5, 0.8444], ["Al", "1a", 0, 0, 0.6728], ["Al", "1b", 0.5, 0.5, 0.1743]], "relaxed_in": "r²SCAN", "starting_structure": "a calculated one from the Materials Project"}, "values": {"magnetic_order": "ferrimagnetic", "kind_of_order_is_decided_in_this_method": true, "net_moment_μB_per_formula_unit": 0.66, "magnetisation_T": 0.094, "site_moments_μB": {"Cr1": -2.58, "Cr2": -2.49, "Cr3": 2.54, "Mn": 3.32, "Al1": -0.09, "Al2": 0.09}, "spin_polarisation_at_fermi_level_percent": 7, "list_of_orders": [{"order": "the ground state's order (spins opposed in all of the Cr2–Cr3 pairs at 2.53 Å, all of the Cr1–Mn pairs at 2.55 Å, none of the Cr3–Mn pairs at 3.05 Å and none of the Cr1–Cr2 pairs at 3.07 Å)", "energy_meV_per_magnetic_atom": 0}, {"order": "spins opposed in all of the Cr2–Cr3 pairs at 2.53 Å, all of the Cr1–Mn pairs at 2.55 Å, all of the Cr3–Mn pairs at 3.05 Å and none of the Cr1–Cr2 pairs at 3.07 Å", "energy_meV_per_magnetic_atom": 64}, {"order": "spins opposed in all of the Cr2–Cr3 pairs at 2.53 Å, all of the Cr1–Mn pairs at 2.55 Å, none of the Cr3–Mn pairs at 3.05 Å and all of the Cr1–Cr2 pairs at 3.07 Å", "energy_meV_per_magnetic_atom": 86}]}, "ground_state": {"method": "r²SCAN", "program": "dft", "energy_above_hull_meV_per_atom": 49}, "notes_on_the_results": {"notes": ["By their coarse meshes of k-points, the list's energies can be several meV off.", "Spins are opposed in all of the Cr2–Cr3 pairs at 2.53 Å and in all of the Cr1–Mn pairs at 2.55 Å.", "This is the lowest state found from 32 collinear starts. The list's distances and energies, per Cr or Mn atom, are from rougher runs with fewer k-points, on the structure relaxed from parallel spins. Some spins of a parallel start turned over by themselves, so there is no relaxed parallel state to compare with. One of the rougher runs did end with its spins parallel (2.4 μB on only 1/3 of the Cr), at +440 on the list's scale. The list leaves out further states, from +153 up."]}}